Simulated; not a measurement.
{"formula": "CsZnAuS2", "space_group": "Cmme", "property": "relaxed structure and formation energy", "method": {"name": "r²SCAN+rVV10", "program": "dft"}, "notes": ["A learned potential took the relaxation's first steps, and DFT finished it. No distortion of lower symmetry was looked for, except any that an order of spins or orbitals brings, so the crystal may be unstable against one.", "The values with spin–orbit coupling rest on a further run, with no atom moved. All the others leave it out.", "The hull is built from a list of measured and predicted phases of these elements, in the same method. Most of those were relaxed by a learned potential and then loosely by DFT, which in a few left the potential's cell as it was.", "In our tests the cohesive energies of 22 transition metals missed by 0.4 eV per atom on average, and a compound carries its elements' errors in proportion.", "The formation energy is relative to bcc Cs, hcp Zn, fcc Au and orthorhombic S₈.", "Our list of phases has no other structure of this formula, so none was compared.", "The gap in r²SCAN+rVV10 is typically 20 to 30% too narrow, by our tests.", "With spin–orbit coupling a gap in r²SCAN+rVV10 is usually too narrow, so it needn't be nearer the real one than the gap without."], "structure": {"cell": {"a": 6.083, "b": 13.273, "c": 6.344}, "sites": [["Cs", "4g", 0, 0.25, 0.2669], ["Zn", "4a", 0.25, 0, 0], ["Au", "4d", 0, 0, 0.5], ["S", "8m", 0, 0.0992, 0.8027]], "relaxed_in": "r²SCAN+rVV10", "before_relaxation": {"source": "a calculated one, made by putting other elements into a structure from the Materials Project or the Crystallography Open Database and relaxing it with the learned potential PET-OMat", "space_group": "Cmme", "cell": {"a": 6.277, "b": 13.754, "c": 6.451}, "sites": [["Cs", "4g", 0, 0.25, 0.2547], ["Zn", "4a", 0.25, 0, 0], ["Au", "4d", 0, 0, 0.5], ["S", "8m", 0, 0.0938, 0.8025]]}}, "values": {"formation_energy_eV_per_atom": -0.941, "energy_above_hull_meV_per_atom": 0, "cohesive_energy_eV_per_atom": 3.43, "band_gap_eV": 2.19, "gap_is_direct": false, "least_direct_gap_eV": 2.2, "density_g_per_cm3": 5.96, "volume_Å3_per_atom": 25.61, "magnetic_order": "none", "formation_energy_with_spin_orbit_eV_per_atom": -0.934, "band_gap_with_spin_orbit_eV": 1.96, "least_direct_gap_with_spin_orbit_eV": 1.96, "dimensions_of_bonding": 3, "is_polar": false, "nearest_neighbours_Å": {"Au–S": 2.33, "Zn–S": 2.37, "Cs–S": 3.56}, "neighbours": {"Cs": "8 S (2 at 3.56, 4 at 3.67 and 2 at 3.94 Å) and 2 Au at 3.63 Å [distorted CsS₈ cube; 2 more S at 4.66 Å]", "Zn": "4 S at 2.37 Å [ZnS₄ tetrahedron, angles 100 to 116°]", "Au": "2 S at 2.33 Å (180° apart)", "S": "1 Au at 2.33 Å, 2 Zn at 2.37 Å and 4 Cs (1 at 3.56, 2 at 3.67 and 1 at 3.94 Å)"}, "shortest_distances_of_other_pairs_Å": {"Zn–Zn": 3.04, "Au–Au": 3.04, "Zn–Au": 3.52}, "lowest_mixture_of_other_formulas": [{"formula": "CsAuS", "space_group": "Cmcm", "share_of_atoms": 0.6, "formation_energy_eV_per_atom": -0.89, "structure_is_from": "the Materials Project"}, {"formula": "ZnS", "space_group": "F-43m", "share_of_atoms": 0.4, "formation_energy_eV_per_atom": -0.973, "structure_is_from": "the Materials Project"}], "energy_above_that_mixture_meV_per_atom": -17}, "notes_on_the_results": {"notes": ["Through its 4 S, Zn shares edges with 2 Zn. That count leaves out Cs and Au.", "The relaxed crystal is itself among the listed phases, one from Alexandria.", "No moments survive from a start with parallel spins.", "The band gap is indirect, from Γ to the zone-boundary point k = (0, 1, 0). The least direct gap lies at the zone-boundary point k = (0, 1, 0). Here k is in the reciprocal axes of the conventional cell."], "on_the_method": {"known_error": "On compounds with a large volume per atom in our tests, it missed measured formation enthalpies by 0.06 eV per atom and volumes by 1.7% on average. Its competing phases and elements may have used any of our builds. Put on one zero, their energies agreed within 0.13 meV per atom in nine of ten, but about one magnetic run in fifty ended in another state."}}, "run_times": {"relaxation_and_ground_state": ["The learned potential PET-MAD, first guess at the structure, which DFT may not use (10 atoms): 9 s on 4 vCPUs (Intel Xeon).", "r²SCAN+rVV10 single point, 3 runs (10 atoms): from 7 s (36 k-points) to 13 s (144 k-points) on 4 vCPUs (AMD EPYC), summing to 30 s.", "r²SCAN+rVV10 relaxation (10 atoms, 36 k-points, 5 steps): 13 s on 4 vCPUs (AMD EPYC).", "r²SCAN+rVV10 single point with band energies (10 atoms, 36 k-points, bands at 63 k-points): 8 s on 16 vCPUs (AMD EPYC).", "r²SCAN+rVV10 single point with band energies (10 atoms, 36 k-points, bands at 12 k-points): 10 s on 4 vCPUs (AMD EPYC).", "r²SCAN+rVV10+SOC single point with band energies, 2 runs (10 atoms, 36 k-points): 10 s (bands at 8 k-points) and 12 s (with a search for the band edges over many further k-points) on 16 vCPUs.", "Together these used 12 vCPU-minutes."]}}